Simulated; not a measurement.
{"material": "amorphous SiO₂/largely crystalline HfO₂ with an oxide layer of 75% Ho and 25% U", "family": "dipole layers between amorphous silica and largely crystalline hafnia", "design": {"dopant": "U", "codopant": "Ho", "share": 75}, "added_cations_1e14_per_cm2": {"Ho": 5.44, "U": 1.81}, "method": "Learned potentials made this structure. NEP89 quenched the two films, and PET-MAD relaxed them, and then, with every mass set to 25 u, melted the middle of the stack at 5000 K, held it at 3200 K for 4.5 ps, cooled it to 1400 K in 9 ps and then to 100 K, and relaxed it. r²SCAN in our DFT code at 500 eV (PAW, Γ point, dipole correction) then relaxed it for up to 12 steps, towards 0.12 eV/Å. Atoms tagged 0 stayed where the potentials put them, and those tagged 2 moved as one body. The undoped stacks' and crystalline oxides' values were calculated beforehand in our DFT code, with the same PAW files. A threshold shift is the vacuum step of a blank, which is the same stack with a layer of HfO₂, less this stack's. The learned potential is poor for open 4f shells, so it melted Y in place of Ho, and only the DFT relaxation tells the two apart. There Ho is trivalent, with its 4f electrons held in the core, so their levels are left out of the gap.", "check_against_measurements": "This method missed its check: for six elements, differences between mean shifts were 0.32 V off, where 0.25 was allowed and predicting no change gives 0.44. That supports a large change's direction, and not its size. The other quantities are unchecked. No measured shift was compared for Ho. No measured shift was compared for U.", "limits": "There is no silicon channel, gate metal or fixed charge, and the layer was put at the interface by hand. The potentials have no explicit long-range electrostatics. PET-MAD's energies favour large dipoles more than r²SCAN's do, so it probably exaggerates differences between layers. The slab's free faces can set its gap. The melt's height is fixed by an assumed volume for each oxide, which the added thickness mostly repeats.", "note": "This is one small glass. Its step scatters from glass to glass by 0.6 to 1.2 V, depending on the layer, so only the mean of many is a prediction. A state's shares are as our DFT code divides it among the atoms, and another division would give other shares.", "caution": "Some of these results are doubtful; see the notes after them.", "zero_of_the_shifts": "The blank only adds HfO₂ to HfO₂, which should shift nothing, yet its vacuum step lies 0.26 ± 0.05 V from that of the stack with no layer, for an unknown cause. So the zero of these shifts is unsure by about that much, and those from the blank were mostly more negative than the measured ones. This layer's mean shift is negative from the blank and positive from the stack with no layer, so the calculation doesn't show which way it moves a threshold.", "threshold_shift_of_all_cells_V": {"mean": -0.225, "standard_error": 0.073, "cells": 126, "mean_from_the_stack_with_no_layer": 0.042}, "r2SCAN": {"vacuum_step_hafnia_less_silica_eV": -0.825, "slab_gap_eV": 1.992, "highest_filled_state_shares": {"O": 0.95, "Si": 0.01, "Hf": 0.02, "Ho": 0.02, "U": 0.0}, "lowest_empty_state_shares": {"O": 0.09, "Si": 0.0, "Hf": 0.0, "Ho": 0.0, "U": 0.9}, "threshold_shift_V": -0.997, "largest_force_left_eV_per_angstrom": 0.111, "dopants": {"Ho": {"effective_coordination_number": 5.48, "oxygen_bond_angstrom": 2.26, "share_of_its_oxygens_on_Si": 0.59, "share_of_its_oxygens_on_Hf": 0.52}, "U": {"effective_coordination_number": 4.23, "oxygen_bond_angstrom": 1.967, "share_of_its_oxygens_on_Si": 0.0, "share_of_its_oxygens_on_Hf": 0.78}}, "Si_O_Si_bridges": 39, "oxygens_on_one_Si": 18, "O_O_bonds": 0}, "structure_from_the_learned_potentials": {"cell_angstrom": [10.5, 10.5, 30.0], "elements": "O O Si O O O O O O Si Si Si Si O O Si O Si O O O Si Si O O Si O O Si O O O O Si O Si Si O O Si O O O O O O O O Si O O O Si O O O O Si Si Si Si O Si Si O O O O O Si O O Hf O O Hf O Hf Hf O O O Hf Hf O O Hf O Hf O Hf O O O Hf O Hf O O O O O Hf O O O O O O O O O O O O O O O O Hf O O Hf Hf O O O Hf O O Hf Hf O O O Hf O O Hf Hf O Hf Hf Hf Ho Ho Ho O O U O U O O O O O O Ho O O Ho Ho O O O O", "tags": "11001001010010001110111011101010100111100110100101100101011000010011101021212121212121112222221211111221222211121111211111121122221122221221212211111111111111111111111", "positions_angstrom": [[9.552, 2.006, 14.929], [4.449, 8.808, 10.017], [0.344, 5.976, 6.378], [9.718, 9.804, 5.566], [3.634, 4.17, 10.163], [4.152, 6.838, 8.065], [7.251, 0.693, 5.451], [8.666, 4.008, 11.549], [0.529, 8.757, 7.685], [6.463, 1.446, 10.503], [0.458, 9.596, 9.057], [3.5, 6.407, 6.638], [4.584, 5.0, 11.192], [6.832, 5.11, 6.928], [0.654, 3.058, 8.11], [5.507, 4.121, 6.796], [6.873, 10.499, 9.912], [9.435, 8.941, 11.649], [7.823, 5.302, 9.37], [6.113, 8.684, 8.07], [2.97, 2.105, 8.526], [4.151, 2.894, 9.294], [7.53, 4.072, 10.403], [4.323, 5.068, 6.181], [0.645, 2.092, 13.018], [1.829, 9.029, 11.581], [3.257, 2.059, 13.116], [5.189, 3.599, 8.304], [1.431, 1.982, 9.036], [5.562, 2.706, 5.924], [7.419, 2.572, 9.774], [8.28, 10.356, 7.654], [8.509, 7.64, 11.949], [6.818, 10.139, 8.337], [4.544, 0.043, 5.534], [0.664, 2.189, 14.709], [2.01, 1.619, 12.184], [6.754, 1.567, 12.07], [9.659, 9.344, 10.051], [5.759, 1.071, 6.088], [3.595, 9.379, 7.685], [6.092, 4.301, 11.181], [4.899, 1.829, 10.264], [9.48, 6.137, 7.308], [1.256, 0.429, 18.822], [8.721, 3.647, 7.658], [3.735, 7.748, 5.676], [1.712, 9.112, 9.96], [0.486, 8.895, 6.051], [8.77, 10.128, 12.557], [0.426, 8.546, 12.195], [1.92, 6.02, 6.856], [4.563, 8.34, 8.489], [3.871, 9.594, 15.644], [1.916, 9.595, 5.606], [4.851, 6.533, 10.902], [0.292, 7.362, 5.482], [4.518, 8.029, 11.437], [4.502, 8.113, 15.837], [8.717, 0.44, 6.183], [3.476, 9.358, 6.057], [0.119, 4.393, 5.899], [10.071, 3.192, 6.893], [9.262, 6.81, 16.036], [9.642, 1.796, 6.181], [0.574, 0.648, 8.681], [2.985, 8.006, 12.011], [2.133, 0.016, 12.122], [1.581, 2.145, 10.67], [8.234, 5.179, 7.795], [10.403, 5.327, 13.228], [5.866, 0.78, 7.684], [6.612, 5.932, 23.023], [7.678, 3.499, 13.973], [4.863, 7.046, 22.732], [1.047, 4.437, 17.099], [6.61, 4.559, 24.495], [5.049, 9.594, 20.385], [1.364, 3.269, 24.123], [6.916, 6.219, 13.387], [3.113, 4.56, 24.493], [6.814, 3.319, 20.323], [8.363, 8.519, 24.118], [3.232, 6.732, 18.891], [1.365, 9.774, 22.536], [3.156, 5.419, 20.686], [4.755, 3.837, 17.1], [4.019, 4.724, 12.648], [3.111, 5.932, 23.02], [3.112, 9.809, 24.495], [10.113, 0.686, 23.019], [10.112, 4.562, 24.495], [3.113, 2.119, 24.549], [6.613, 7.369, 24.547], [1.336, 4.261, 20.449], [1.364, 4.523, 22.539], [8.266, 3.408, 15.955], [2.615, 2.633, 20.688], [6.617, 5.807, 20.952], [1.73, 8.08, 19.267], [1.326, 5.534, 18.853], [8.361, 4.524, 22.54], [8.363, 3.268, 24.122], [10.191, 5.703, 20.914], [10.113, 2.12, 24.547], [3.112, 7.368, 24.545], [4.863, 1.797, 22.732], [10.113, 7.372, 24.546], [3.77, 7.106, 14.837], [2.951, 5.018, 16.872], [8.608, 0.678, 18.671], [8.361, 9.773, 22.535], [4.357, 7.796, 20.078], [10.146, 0.611, 20.854], [8.676, 7.714, 17.223], [9.812, 8.68, 20.221], [8.362, 7.048, 22.731], [3.089, 0.024, 20.817], [9.963, 3.26, 20.219], [8.272, 10.052, 20.26], [9.794, 3.199, 17.333], [6.67, 3.33, 16.984], [1.142, 9.623, 20.411], [6.612, 0.683, 23.022], [8.272, 5.737, 18.835], [8.514, 5.366, 15.684], [10.112, 9.812, 24.488], [1.364, 8.519, 24.119], [4.862, 9.77, 22.538], [1.364, 1.8, 22.732], [8.311, 4.575, 20.423], [10.173, 1.794, 18.901], [4.864, 4.521, 22.537], [6.613, 2.119, 24.548], [6.613, 9.81, 24.494], [4.863, 8.516, 24.121], [4.542, 3.029, 19.058], [8.362, 1.8, 22.731], [3.112, 0.683, 23.023], [3.671, 0.938, 15.181], [1.362, 7.049, 22.73], [5.203, 4.453, 20.425], [10.112, 5.934, 23.023], [4.864, 3.268, 24.121], [10.122, 6.989, 18.949], [6.61, 7.204, 18.062], [7.167, 8.63, 13.739], [6.566, 0.398, 20.971], [4.694, 4.068, 15.127], [8.648, 5.698, 13.188], [6.148, 8.12, 15.717], [3.152, 1.554, 19.046], [1.532, 3.026, 18.539], [4.554, 0.171, 18.752], [5.479, 1.323, 14.624], [0.212, 6.277, 16.602], [3.671, 2.056, 16.891], [9.081, 7.517, 14.591], [3.009, 5.234, 14.5], [5.101, 5.438, 18.562], [4.295, 7.646, 17.403], [8.79, 1.932, 12.782], [5.467, 3.006, 13.356], [5.531, 8.672, 12.458], [1.599, 1.053, 15.265], [1.189, 3.685, 15.167], [6.85, 8.792, 19.509]]}, "structure_after_r2SCAN": {"cell_angstrom": [10.5, 10.5, 30.0], "elements": "O O Si O O O O O O Si Si Si Si O O Si O Si O O O Si Si O O Si O O Si O O O O Si O Si Si O O Si O O O O O O O O Si O O O Si O O O O Si Si Si Si O Si Si O O O O O Si O O Hf O O Hf O Hf Hf O O O Hf Hf O O Hf O Hf O Hf O O O Hf O Hf O O O O O Hf O O O O O O O O O O O O O O O O Hf O O Hf Hf O O O Hf O O Hf Hf O O O Hf O O Hf Hf O Hf Hf Hf Ho Ho Ho O O U O U O O O O O O Ho O O Ho Ho O O O O", "tags": "11001001010010001110111011101010100111100110100101100101011000010011101021212121212121112222221211111221222211121111211111121122221122221221212211111111111111111111111", "positions_angstrom": [[9.516, 2.018, 14.898], [4.451, 8.802, 10.017], [0.344, 5.976, 6.378], [9.718, 9.804, 5.566], [3.631, 4.177, 10.166], [4.152, 6.838, 8.065], [7.251, 0.693, 5.451], [8.645, 4.001, 11.56], [0.529, 8.757, 7.685], [6.454, 1.445, 10.511], [0.458, 9.596, 9.057], [3.5, 6.407, 6.638], [4.57, 4.999, 11.215], [6.832, 5.11, 6.928], [0.654, 3.058, 8.11], [5.507, 4.121, 6.796], [6.867, 10.503, 9.91], [9.424, 8.97, 11.656], [7.822, 5.29, 9.37], [6.113, 8.684, 8.07], [2.973, 2.108, 8.52], [4.149, 2.901, 9.298], [7.512, 4.07, 10.41], [4.323, 5.068, 6.181], [0.611, 2.127, 12.99], [1.808, 9.043, 11.583], [3.229, 2.067, 13.11], [5.189, 3.599, 8.304], [1.435, 1.981, 9.029], [5.562, 2.706, 5.924], [7.405, 2.572, 9.78], [8.28, 10.356, 7.654], [8.482, 7.68, 11.974], [6.818, 10.139, 8.337], [4.544, 0.043, 5.534], [0.627, 2.192, 14.678], [1.982, 1.638, 12.175], [6.739, 1.572, 12.079], [9.656, 9.346, 10.049], [5.759, 1.071, 6.088], [3.595, 9.379, 7.685], [6.079, 4.309, 11.193], [4.892, 1.831, 10.265], [9.48, 6.137, 7.308], [1.242, 0.418, 18.824], [8.721, 3.647, 7.658], [3.735, 7.748, 5.676], [1.708, 9.109, 9.962], [0.486, 8.895, 6.051], [8.776, 10.176, 12.55], [0.409, 8.547, 12.195], [1.92, 6.02, 6.856], [4.563, 8.34, 8.489], [3.816, 9.572, 15.661], [1.916, 9.595, 5.606], [4.819, 6.536, 10.934], [0.292, 7.362, 5.482], [4.511, 8.044, 11.45], [4.487, 8.102, 15.839], [8.717, 0.44, 6.183], [3.476, 9.358, 6.057], [0.119, 4.393, 5.899], [10.071, 3.192, 6.893], [9.205, 6.803, 16.051], [9.642, 1.796, 6.181], [0.574, 0.648, 8.681], [2.983, 8.051, 12.031], [2.082, 0.037, 12.12], [1.576, 2.161, 10.657], [8.234, 5.179, 7.795], [10.311, 5.301, 13.289], [5.866, 0.78, 7.684], [6.575, 5.916, 23.015], [7.619, 3.494, 13.976], [4.826, 7.03, 22.724], [1.014, 4.426, 17.097], [6.574, 4.543, 24.487], [5.024, 9.58, 20.385], [1.328, 3.253, 24.115], [6.85, 6.254, 13.371], [3.077, 4.544, 24.486], [6.782, 3.302, 20.341], [8.326, 8.503, 24.111], [3.197, 6.73, 18.884], [1.329, 9.758, 22.528], [3.108, 5.444, 20.678], [4.725, 3.815, 17.098], [4.006, 4.701, 12.666], [3.075, 5.916, 23.012], [3.075, 9.793, 24.487], [10.076, 0.67, 23.011], [10.076, 4.546, 24.488], [3.076, 2.103, 24.541], [6.576, 7.353, 24.54], [1.293, 4.28, 20.448], [1.327, 4.507, 22.531], [8.227, 3.406, 15.949], [2.689, 2.707, 20.694], [6.563, 5.784, 20.936], [1.684, 8.07, 19.256], [1.282, 5.529, 18.837], [8.324, 4.508, 22.532], [8.326, 3.252, 24.114], [10.158, 5.705, 20.892], [10.076, 2.105, 24.539], [3.075, 7.352, 24.537], [4.826, 1.781, 22.724], [10.076, 7.356, 24.539], [3.753, 7.07, 14.863], [2.923, 4.991, 16.863], [8.589, 0.66, 18.66], [8.324, 9.757, 22.527], [4.309, 7.8, 20.069], [10.115, 0.602, 20.839], [8.624, 7.693, 17.252], [9.778, 8.664, 20.201], [8.325, 7.032, 22.723], [3.05, 0.05, 20.809], [9.932, 3.255, 20.209], [8.236, 10.037, 20.25], [9.771, 3.19, 17.32], [6.639, 3.308, 16.975], [1.1, 9.602, 20.401], [6.576, 0.667, 23.014], [8.226, 5.724, 18.837], [8.44, 5.37, 15.684], [10.075, 9.796, 24.48], [1.327, 8.503, 24.111], [4.826, 9.754, 22.53], [1.327, 1.784, 22.724], [8.268, 4.56, 20.425], [10.145, 1.777, 18.899], [4.827, 4.505, 22.529], [6.577, 2.103, 24.54], [6.576, 9.794, 24.486], [4.826, 8.5, 24.113], [4.581, 2.967, 19.032], [8.326, 1.784, 22.723], [3.076, 0.667, 23.015], [3.625, 0.914, 15.179], [1.326, 7.033, 22.722], [5.161, 4.419, 20.427], [10.075, 5.918, 23.015], [4.827, 3.252, 24.113], [10.081, 6.971, 18.942], [6.583, 7.181, 18.086], [7.15, 8.665, 13.75], [6.537, 0.383, 20.958], [4.663, 4.032, 15.121], [8.573, 5.719, 13.2], [6.125, 8.133, 15.684], [3.129, 1.557, 19.061], [1.502, 3.013, 18.56], [4.52, 0.172, 18.751], [5.427, 1.289, 14.62], [0.152, 6.252, 16.602], [3.602, 2.047, 16.889], [9.022, 7.525, 14.613], [3.004, 5.204, 14.516], [5.06, 5.406, 18.563], [4.307, 7.633, 17.409], [8.765, 1.972, 12.772], [5.433, 2.97, 13.364], [5.529, 8.693, 12.465], [1.551, 1.036, 15.217], [1.169, 3.669, 15.166], [6.81, 8.768, 19.516]]}, "notes_on_the_results": {"known_limit": "Where our DFT code holds a lanthanide's 4f shell in the core, it uses pslibrary's PAW files with an added f projector. That projector was set by agreement with VASP, so a repeat in VASP isn't wholly independent. "}, "run_times": ["melt and quench of 2 cells with the learned potential PET-MAD, 64 runs (167 atoms): 2,405 to 5,706 s each on 4 vCPUs (AMD EPYC, Intel Xeon).", "r²SCAN relaxation in our DFT code, 128 runs (167 atoms): 357 to 2,439 s each on 16 vCPUs (AMD EPYC, Intel Xeon).", "HSE06 single point in our DFT code, 4 runs (167 atoms): 671 to 1,507 s each on 16 vCPUs (AMD EPYC, Intel Xeon)."]}